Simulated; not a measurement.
{"formula": "BaGeS3", "space_group": "P2_1/c", "property": "refractive index and optical absorption", "method": {"name": "r²SCAN+rVV10 by independent particles, moved to HSE06's gap, without excitons, local fields, phonons or spin–orbit coupling", "program": "dft", "known_error": "In our tests on 54 crystals with direct gaps over 1.2 eV, it missed the refractive index measured below the gap by 3% on average, while Abbe numbers were about a quarter too high, and absorption near the edge was often only half the measured."}, "notes": ["The onsets share the error of HSE06's gap. In our tests on 150 semiconductors to which it gave 1 to 4 eV, HSE06 missed the measured gap by 0.3 eV on average, and was up to about 1 eV too narrow in ionic ones.", "The remaining notes are on the crystal's structure and ground state.", "A crystal with this formula and space group has been made, but this one began from another, predicted structure, and needn't have the same arrangement of atoms.", "The gap in r²SCAN+rVV10 is typically 20 to 30% too narrow, by our tests."], "caution": "The crystal's structure or ground state is in some doubt; see the notes after the results.", "structure": {"cell": {"a": 6.077, "b": 6.86, "c": 12.08, "beta": 98.88}, "sites": [["Ba", "4e", 0.1251, 0.1669, 0.1533], ["Ge", "4e", 0.4254, 0.6761, 0.0701], ["S", "4e", 0.0845, 0.7017, 0.1031], ["S", "4e", 0.3782, 0.078, 0.8598], ["S", "4e", 0.4207, 0.6221, 0.8825]], "relaxed_in": "r²SCAN+rVV10", "starting_structure": "a calculated one from the Alexandria database"}, "values": {"refractive_index_at_long_wavelengths": 2.39, "electronic_permittivity": 5.71, "refractive_index_at_589_nm": 2.53, "refractive_index_at_589_nm_by_polarisation": {"at 41° from c": 2.41, "at 32° from a": 2.56, "along b": 2.6}, "birefringence_at_long_wavelengths": 0.145, "birefringence_at_589_nm": 0.186, "abbe_number": 13, "onset_of_direct_absorption_at_1_per_μm_eV": 3.2, "onset_above_band_gap_eV": 0.28, "onset_of_direct_absorption_at_10_per_μm_eV": 3.55, "direct_absorption_at_589_nm_per_μm": 0, "efficiency_of_an_ideal_solar_cell_0.5_μm_thick_by_direct_absorption_percent": 2.7}, "ground_state": {"method": "r²SCAN+rVV10", "program": "dft", "energy_above_hull_meV_per_atom": 37, "magnetic_order": "none"}, "notes_on_the_results": {"notes": ["Every transition is moved up by 0.65 eV, which makes the least direct gap 3.04 eV, as in HSE06. The band gap in HSE06 is 2.92 eV, and without phonons nothing is absorbed between the two.", "The transition across r²SCAN+rVV10's least direct gap, at Γ, is forbidden or nearly so: its Kane energy 2|p|²/m is under 0.01 eV. The first transition at that point whose mean Kane energy is 1 eV or more lies 0.18 eV higher.", "Some polarisation reaches 1 per μm at 3.17 eV, and at 3.33 eV all of them do, a spread of 0.16 eV. The first polarisation lies along b and the last at 48° from a, 90° apart.", "Up to 10 eV, the mean ε₂, smoothed by 0.1 eV, has peaks of 5.1 at 4.1 eV, 8.8 at 6.9 eV and 8.8 at 7.9 eV.", "Sunlight (AM1.5G) offers 2.3 mA/cm² above the band gap of 2.92 eV, of which a film 500 nm thick on a mirror, with no reflection at its front, absorbs 1.1 by direct transitions. With only the radiative loss of a perfect absorber with that gap, a film's efficiency would be 2.7%.", "The remaining notes are on the crystal's structure and ground state.", "The crystal's relaxation moved far from the starting structure.", "The crystal lies 37 meV per atom above another structure of this formula, one from the Materials Project in space group P2_1/c too but with its atoms arranged differently."]}, "run_times": {"this_property": ["HSE06 single point with band energies (20 atoms, 24 k-points, bands at 5 k-points): 27 s on 32 vCPUs (AMD EPYC).", "r²SCAN+rVV10 single point with independent-particle optics (20 atoms, 36 k-points, 18-point k-mesh for the optics, 195 bands, k·p interpolation between the k-points): 31 s on 16 vCPUs (AMD EPYC).", "r²SCAN+rVV10 single point with independent-particle optics (20 atoms, 36 k-points, 1 k-point for the optics, 55 empty bands): 17 s on 16 vCPUs (AMD EPYC).", "Together these used 27 vCPU-minutes."]}}